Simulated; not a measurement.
{"formula": "ZnGa3Al", "space_group": "P-1", "property": "plasma frequency and Fermi velocity", "method": {"name": "r²SCAN", "program": "The DFT code and BoltzTraP2 26.3.1", "known_error": "In our tests on 28 metals, its plasma frequencies missed the measured ones by 13% in the median and were mostly too high, most of all in the magnets Fe and FeSn, at 1.7 and 2.6 times the measured."}, "notes": ["The sums over the Fermi surface are at 300 K, without spin–orbit coupling. The plasma frequency is Drude's, unscreened. All electrons are taken to have one mean free path λ, which isn't calculated. Correlations that make electrons heavier are left out."], "caution": "Some of these results are doubtful; see the notes after them.", "structure": {"cell": {"a": 5.158, "b": 5.429, "c": 6.967, "alpha": 115.91, "beta": 94.63, "gamma": 97.84}, "sites": [["Zn", "2i", 0.0869, 0.3976, 0.217], ["Ga", "2i", 0.0891, 0.8893, 0.1994], ["Ga", "2i", 0.2977, 0.3662, 0.5905], ["Ga", "2i", 0.4851, 0.2481, -0.0001], ["Al", "2i", 0.2942, 0.8638, 0.5845]], "relaxed_in": "r²SCAN", "starting_structure": "a calculated one from the Alexandria database"}, "values": {"plasma_frequency_eV": 9.02, "rms_fermi_velocity_1e5_m_per_s": 13.2, "resistivity_times_mean_free_path_1e-16_ohm_m2": 8.34, "lowest_plasma_frequency_eV": 7.73, "highest_plasma_frequency_eV": 10.07, "resistivity_times_mean_free_path_along_best_axis_1e-16_ohm_m2": 6.89, "resistivity_times_mean_free_path_along_worst_axis_1e-16_ohm_m2": 10.9}, "ground_state": {"method": "r²SCAN", "program": "dft", "energy_above_hull_meV_per_atom": 102, "magnetic_order": "none"}, "notes_on_the_results": {"notes": ["The plasma frequency is 10.07 eV at 20° from [110], 9.11 at 16° from [1−11] and 7.73 at 24° from [1−1−1], with a root mean square of 9.02. On their own k-mesh, these sums have 0.31 states per eV and atom at the Fermi level.", "The resistivity times λ is 6.89 × 10⁻¹⁶ Ω m² at 19° from [110], 8.16 at 17° from [1−11] and 10.9 at 23° from [1−1−1], with a harmonic mean of 8.34.", "A check of the slopes at some points suggests that the interpolation makes the plasma frequency about 4% too low."]}, "run_times": {"this_property": ["r²SCAN single point with band energies, 17 runs (10 atoms, 280 k-points): from 13 s (bands at 244 k-points) to 56 s (bands at 2,123 k-points) on 16 vCPUs, summing to 9.1 min.", "BoltzTraP2, band interpolation and Boltzmann transport, 3 runs (10 atoms, 8 bands): from 14 s (244 irreducible k-points) to 21 s (1,838 irreducible k-points) on 4 vCPUs (Intel Xeon), summing to 49 s.", "BoltzTraP2, band interpolation and Boltzmann transport, 2 runs (10 atoms, 8 bands): 2.1 min (5,186 irreducible k-points) and 11 min (14,860 irreducible k-points) on 32 vCPUs (AMD EPYC).", "Together these used 9.5 vCPU-hours."]}}